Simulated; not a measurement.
{"title": "A matched pair for the selective deposition of Ru: Ru(EtCp)₂, with benzaldehyde as the inhibitor, on Ru(0001) and on SiOCH", "precursor": "Ru(EtCp)₂ [bis(ethylcyclopentadienyl)ruthenium]", "inhibitor": "benzaldehyde", "co-reactant": "H₂ [hydrogen]", "series": ["Selective deposition: Ru(EtCp)₂ [bis(ethylcyclopentadienyl)ruthenium], after each inhibitor, on two surfaces. The first is bare Ru(0001), and the second is methylated amorphous SiO₂ (a model of SiOCH), with 2.8 Si–CH₃ and 1.4 OH per nm²"], "method": "Plane-wave PAW DFT, on periodic slabs. Learned potentials quenched any glass and proposed the poses and paths, and r²SCAN+rVV10 refined the lowest, so it gives the structures, bond lengths and charges. The other functionals' energies are single points on those structures, with hybrids only where the slab has a gap. A lower pose or path may exist, and only a few sorts of first reaction were searched. On a layer those were up to three sorts at what is left of the surface, and one attack on the inhibitor.", "known_errors": "Such calculations failed our test of whether they predict a measured selectivity. A kinetic rule, which we fixed beforehand, turned their energies into a call of growth on one surface, on the other, or with no selectivity. It was right for 22 of 50 published cases (44%), where always saying “no selectivity” is right for 25. Of the 25 selective cases it got 6 and had 3 backwards, and it called 9 of the other 25 selective. Where all the functionals agreed it was right for 19 of 38. On 24 further cases it got 11, as does that same guess. This tests the slabs, the energies and that rule together, and says nothing of any one energy's accuracy. The simpler comparisons of rates that are given here weren't tested themselves, and neither they nor the methods' agreement should be read as a forecast of whether or where a film grows. Each surface is one small, ideal patch, which is taken to stay as it is. A rate is that of the most reactive site that was found, however scarce, so a face with few such sites can seem as reactive as one with many. Steps, grain boundaries, dirt, later reactions, the precursor's decomposition in the gas and the growth of nuclei are left out, so a ratio of first steps' rates isn't a film's selectivity. This method's transition states missed our check against measurements: r²SCAN+rVV10 put 18 of 19, mostly of small molecules on silicon and metals, lower against the gas than experiments do, and was off by 0.38 eV on average (76% of their mean size, or 3.7 decades in a rate at 250 °C), and rev-vdW-DF2 by 0.30 eV (59%). A second check judged r²SCAN+rVV10's mean errors by pass marks that we fixed beforehand. Its measurements are mostly of small molecules, and its desorptions mostly of weakly bound ones, near 200 K. The 55 free-energy barriers to desorption from metals were 22% off, mostly too high, which passes, but is no better than guessing one value for all (rev-vdW-DF2 was 30% off, mostly too low, and misses). Without Au and Ag r²SCAN+rVV10's error is 32%, which would miss. The 31 on bare oxides and graphite were 18% off, which passes (rev-vdW-DF2 was 29% off, and misses). The 20 prefactors of desorption were 1.5 decades off, mostly too high, which only just passes, but is no better than guessing one value for all. The 16 free-energy barriers to a first reaction on metals were 26% off, mostly too low, which misses (rev-vdW-DF2 was 26% off, mostly too low, and misses). The 14 free-energy barriers to a layer's decomposition on metals were 51% off, mostly too high, which misses, and is no better than guessing one value for all (rev-vdW-DF2 was 50% off, and misses). The worst was four times too high, in a perfect layer that left its fragments no free site, and 3 more layers gave no value. The 10 chances that a precursor reacts at a collision were 4.2 decades off, too high in 8, which misses, and is no better than guessing one value for all (rev-vdW-DF2 was 4.0 decades off, too high in 8, and misses). About half of those references are our estimates from the dose that saturates a face, whereas the calculation is for its best site. The 12 chances that H₂ or CH₄ reacts at a collision with a metal were 1.6 decades off, too high in 12, which passes (rev-vdW-DF2 was 1.0 decades off, too high in 10, and passes). The 43 full layers' densities were 27% off, which misses. On metals the outcome was right for 42 of 43 molecules that react on heating, and 18 of 27 that leave whole, which misses. Another 5 of its slowest cases hadn't ended. No rate was checked for a precursor of Mo, Ru or Hf, on a native oxide, or for any precursor on a layer. The SiOCH slab may not be in its lowest form. ", "definitions": "Energies are electronic ones, in eV, with no zero-point term. A binding energy, a top and a reaction energy count from the surface and the molecule apart, and are negative where they lie lower. A reaction's top is its highest saddle, or what stands in for one, and its products may lie higher still. Its barrier is that top above the whole molecule's bound state, as it's given. No barrier was searched between that state and the gas or a path's start, so the desorption barrier is taken as the binding's size. A reaction's values are those of the site where its path was followed, and its product may lie lower at another. A table of the fastest reaction's rates takes each method's own fastest at each temperature. But on a layer each reaction's way in from the gas was followed too, and gives the top where it's the harder step. A layer's loss counts from the intact layer, with any co-reactant apart. It's that of one of the better-held molecules, so a weaker one may go sooner, and the last ones later. A method that has no value for it is given r²SCAN+rVV10's in the fates. Those and the uptakes are a freshly dosed layer's, before any co-reactant. A star marks what is bound to the surface, and ·H a molecule or ligand that has taken up a hydrogen.", "rates": {"about": "Rates are by transition-state theory, from each named method's energies on r²SCAN+rVV10's structures, with a value for each temperature. The spread is the range of the methods' logarithms. rev-vdW-DF2 and optB88-vdW are close kin, so their agreement shows little. Gases are ideal, with their translation, rigid rotation, symmetry number and spin. Calculated vibrations are r²SCAN+rVV10's harmonic ones, of the whole molecule and of the surface's light atoms that it engages. A small imaginary one counts as real, and any under 50 cm⁻¹ is raised to that. Estimated vibrations come from a rule of ours, which turns a gas's rigid motions into soft vibrations and is fitted to calculated ones, so their prefactors are only typical ones. On 919 calculated states, most of them outside that fit, it misses the free energy's thermal part by 12% on average (about 13-fold in a rate at 280 °C), and by far more with bulky ligands, so it's shifted to match a like calculated state where there is one. For a bulky precursor that is bonded or reacting on an insulator's layer, that shift instead comes from fits of ours to how tightly its structure is held, made on about 4,000 calculated states. With each face left out in turn, they miss those states' thermal part by 5% on average (about threefold in a rate at 250 °C). They're less sure in the most crowded states, and at a top that is no saddle. On a conductor's layer the same fits are used, and are less sure, since they were made on insulators. They're corrected there by half of their mean miss on the clean face, for that precursor or else for others. Every site is taken to cover 0.2 nm², to match the calculated one, to ignore its neighbours and to trap each molecule that strikes it while it's empty. Desorption follows from that by detailed balance. “At once” marks a constant over kT/h, about 10¹³ s⁻¹, where this theory fails and no spread is given. A reaction's rate is how fast an unreacted site is converted for good, if that were its only reaction. A product can fall back until its by-product leaves, or until a further step uses it up, which is assumed to take a second. Only the time that a site spends unreacted is counted, so a rate can exceed that step's. A layer's group that leaves as a molecule counts as lost only once it's in the gas. An H atom that splits off an arriving molecule on a metal is assumed not to return. The rate includes the wait for a molecule, so it can't exceed the collisions, and methods that all reach that limit may still differ on the barrier. Tunnelling, other conformers and a weakly bound molecule's free gliding are left out, so the spread isn't the whole error. These are single steps on an ideal face, and not rates of growth.", "celsius": [150, 250, 350], "pressures_Pa": {"precursor": 10, "inhibitor": 100, "co-reactant": 100}}, "surfaces": {"Ru(0001)": {"is": "bare Ru(0001)", "work_function_eV": {"r²SCAN+rVV10": 5.15}}, "SiOCH": {"is": "methylated amorphous SiO₂ (a model of SiOCH), with 2.8 Si–CH₃ and 1.4 OH per nm²", "note": "This is one patch of 1.5 nm² of one glass, whose sites differ from each other and from other patches'. It has strained small rings, and hollows about 5 Å deep. Its methyls are all on top, where a real low-k film also has them inside, and often pores.", "slab's_band_edges_from_the_vacuum_eV": {"r²SCAN+rVV10": {"highest_filled": -7.73, "lowest_empty": -1.43}, "HSE06-D3(BJ)": {"highest_filled": -8.57, "lowest_empty": -1.24}}}}, "precursor_on_the_clean_surfaces": {"Ru(0001)": {"cell": "1.01 nm², 64 atoms before the gas, 3×3 k-points and 510 eV", "doubts": ["Some of these results are doubtful; see the notes after them."], "whole_molecule": {"held_by": "3 bonds between its Ru and the face's Ru and 5 bonds between its C and the face's Ru", "shortest_distances_Å": {"its Ru to the face's Ru": 2.56, "its C to the face's Ru": 2.14}, "its_most_stretched_bond": "Ru–C, by 114%", "bader_charge_of_the_bound_molecule_e": -0.38, "binding_energy_eV": {"r²SCAN+rVV10": -3.15, "rev-vdW-DF2": -2.7, "optB88-vdW": -2.62, "spread": "0.53 eV (17%)"}, "vibrations": "calculated", "desorption": {"log10_prefactor_per_second_at_250_C": 18.1, "log10_rate_constant_per_second": {"r²SCAN+rVV10": [-20.3, -13.0, -8.0], "rev-vdW-DF2": [-15.0, -8.6, -4.3], "optB88-vdW": [-14.0, -7.9, -3.7], "spread": [6.3, 5.1, 4.3]}}}, "fastest_reaction_by_r²SCAN+rVV10_at_250_C": {"equation": "Ru(EtCp)₂ → C₁₄H₁₇Ru* + H*, by C–H scission", "doubts": ["Its top is the highest structure on the lowest way through all that DFT's search calculated, and may be no true saddle.", "Some of these results are doubtful; see the notes after them."], "sort": "scission of one of its C–H bonds", "lengths_at_its_top_Å": {"C–H, parting": 1.44}, "bader_charge_of_the_gas's_atoms_at_its_end_e": -0.59, "barrier_eV": {"r²SCAN+rVV10": 0.21, "rev-vdW-DF2": 0.18, "optB88-vdW": 0.22, "spread": "0.04 eV (19%)"}, "reaction_energy_eV": {"r²SCAN+rVV10": -3.94, "rev-vdW-DF2": -3.44, "optB88-vdW": -3.31, "spread": "0.63 eV (16%)"}, "vibrations": "calculated", "log10_prefactor_per_second_at_250_C": 13.0, "notes_on_the_results": {"doubts": ["An approximate top stands in for its transition state, so its rate is rough.", "On its path the molecule comes near its periodic image, so the values include that contact."]}}, "log10_rate_of_the_fastest_reaction_per_site_per_second": {"r²SCAN+rVV10": [4.2, 4.1, 4.1], "rev-vdW-DF2": [4.2, 4.1, 4.1], "optB88-vdW": [4.2, 4.1, 4.1], "spread": [0.0, 0.0, 0.0]}, "other_reactions": [{"equation": "Ru(EtCp)₂ → Ru(EtCp)* + EtCp*", "no_result": "DFT followed it, but its top, its product or its rate was unsound, so its values are left out. As calculated it wasn't clearly faster than those that are given, though it might be."}], "notes_on_the_results": {"doubts": ["The bound molecule comes within 2.3 Å of its periodic image, so its energy includes that contact.", "The bound molecule has a bond far longer than in the gas (Ru–C, by 114%), so it's only loosely called whole. Its binding, and the barriers that count from it, are those of a molecule that has already opened or partly come apart."]}}, "SiOCH": {"cell": "1.45 nm², 109 atoms before the gas, 1×1 k-points and 540 eV", "whole_molecule": {"held_by": "no bond or hydrogen bond, going by distances", "shortest_distances_Å": {"its C to the face's H": 2.1}, "bader_charge_of_the_bound_molecule_e": 0.03, "binding_energy_eV": {"r²SCAN+rVV10": -0.84, "rev-vdW-DF2": -0.77, "optB88-vdW": -1.1, "HSE06-D3(BJ)": -0.97, "ωB97M-V": -0.9, "spread": "0.33 eV (39%)"}, "vibrations": "calculated", "desorption": {"log10_prefactor_per_second_at_250_C": 17.3, "log10_rate_constant_per_second": {"r²SCAN+rVV10": [8.6, 10.3, 11.4], "rev-vdW-DF2": [9.3, 10.9, 11.9], "optB88-vdW": [5.5, 7.8, 9.3], "HSE06-D3(BJ)": [7.0, 9.0, 10.3], "ωB97M-V": [7.8, 9.6, 10.8], "spread": [3.8, 3.1, 2.6]}}}, "fastest_reaction_by_r²SCAN+rVV10_at_250_C": {"equation": "O–H* + Ru(EtCp)₂ → O–Ru(EtCp)* + EtCpH", "doubts": ["Some of these results are doubtful; see the notes after them."], "sort": "exchange of its EtCp with the face's O–H", "lengths_at_its_top_Å": {"O–H, parting": 1.24, "H–C, forming": 1.35, "Ru–O, forming": 2.17}, "barrier_eV": {"r²SCAN+rVV10": 2.02, "rev-vdW-DF2": 1.98, "optB88-vdW": 1.91, "HSE06-D3(BJ)": 2.21, "ωB97M-V": 2.35, "spread": "0.44 eV (22%)"}, "reaction_energy_with_the_by_product_in_the_gas_eV": {"r²SCAN+rVV10": 1.98, "rev-vdW-DF2": 1.89, "optB88-vdW": 1.57, "HSE06-D3(BJ)": 1.96, "ωB97M-V": 2.02, "spread": "0.45 eV (23%)"}, "desorption_barrier_of_the_by_product_eV": {"r²SCAN+rVV10": 1.73, "rev-vdW-DF2": 1.62, "optB88-vdW": 1.71, "HSE06-D3(BJ)": 1.57, "ωB97M-V": 1.57, "spread": "0.16 eV (9%)"}, "vibrations": "calculated", "log10_prefactor_per_second_at_250_C": 12.2, "notes_on_the_results": {"doubts": ["A stretch of its way has no located saddle, and a higher one may lie there."]}}, "log10_rate_of_the_fastest_reaction_per_site_per_second": {"r²SCAN+rVV10": [-18.6, -14.5, -11.5], "rev-vdW-DF2": [-17.8, -13.6, -10.9], "optB88-vdW": [-13.9, -10.6, -8.3], "HSE06-D3(BJ)": [-18.7, -14.3, -11.4], "ωB97M-V": [-19.5, -15.1, -12.5], "spread": [5.6, 4.5, 4.2]}}}, "inhibitor_on_the_clean_surfaces": {"Ru(0001)": {"cell": "1.01 nm², 64 atoms before the gas, 3×3 k-points and 540 eV", "whole_molecule": {"held_by": "7 bonds between its C and the face's Ru and 1 bond between its O and the face's Ru", "shortest_distances_Å": {"its C to the face's Ru": 2.13, "its O to the face's Ru": 2.17}, "its_most_stretched_bond": "O–C, by 12%", "bader_charge_of_the_bound_molecule_e": -0.91, "binding_energy_eV": {"r²SCAN+rVV10": -3.85, "rev-vdW-DF2": -3.34, "optB88-vdW": -3.06, "spread": "0.79 eV (21%)"}, "vibrations": "calculated", "desorption": {"log10_prefactor_per_second_at_250_C": 19.7, "log10_rate_constant_per_second": {"r²SCAN+rVV10": [-26.2, -17.4, -11.5], "rev-vdW-DF2": [-20.2, -12.6, -7.4], "optB88-vdW": [-16.9, -9.9, -5.1], "spread": [9.3, 7.5, 6.4]}}}, "fastest_reaction_by_r²SCAN+rVV10_at_250_C": {"equation": "benzaldehyde → C₇H₅O* + H*, by C–H scission", "doubts": ["Some of these results are doubtful; see the notes after them."], "sort": "scission of one of its C–H bonds", "lengths_at_its_top_Å": {"C–H, parting": 1.54}, "bader_charge_of_the_gas's_atoms_at_its_end_e": -1.18, "barrier_eV": {"r²SCAN+rVV10": 0.44, "rev-vdW-DF2": 0.46, "optB88-vdW": 0.54, "spread": "0.10 eV (23%)"}, "top_eV": {"r²SCAN+rVV10": -3.41, "rev-vdW-DF2": -2.88, "optB88-vdW": -2.53, "spread": "0.88 eV (26%)"}, "reaction_energy_eV": {"r²SCAN+rVV10": -3.93, "rev-vdW-DF2": -3.39, "optB88-vdW": -3.03, "spread": "0.90 eV (23%)"}, "vibrations": "calculated", "log10_prefactor_per_second_at_250_C": 13.1, "notes_on_the_results": {"doubts": ["By r²SCAN+rVV10 at 250 °C its H could return within a second, so its rate holds only if that H is carried off."]}}, "log10_rate_of_the_fastest_reaction_per_site_per_second": {"r²SCAN+rVV10": [5.4, 5.3, 5.3], "rev-vdW-DF2": [5.4, 5.3, 5.3], "optB88-vdW": [5.4, 5.3, 5.3], "spread": [0.0, 0.0, 0.0]}}, "SiOCH": {"cell": "1.45 nm², 109 atoms before the gas, 1×1 k-points and 540 eV", "doubts": ["Some of these results are doubtful; see the notes after them."], "whole_molecule": {"held_by": "1 hydrogen bond between its O and the face's H", "shortest_distances_Å": {"its O to the face's H": 1.79}, "bader_charge_of_the_bound_molecule_e": 0.03, "binding_energy_eV": {"r²SCAN+rVV10": -0.85, "rev-vdW-DF2": -0.78, "optB88-vdW": -1.01, "HSE06-D3(BJ)": -0.92, "ωB97M-V": -0.89, "spread": "0.23 eV (27%)"}, "vibrations": "calculated", "desorption": {"log10_prefactor_per_second_at_250_C": 17.6, "log10_rate_constant_per_second": {"r²SCAN+rVV10": [8.8, 10.5, 11.7], "rev-vdW-DF2": [9.6, 11.2, 12.2], "optB88-vdW": [6.9, 8.9, 10.3], "HSE06-D3(BJ)": [8.0, 9.9, 11.1], "ωB97M-V": [8.3, 10.1, 11.3], "spread": [2.7, 2.3, 1.9]}}}, "fastest_reaction_by_r²SCAN+rVV10_at_250_C": {"equation": "O–H* + benzaldehyde → O–(benzaldehyde·H)*", "doubts": ["Some of these results are doubtful; see the notes after them."], "sort": "addition of the face's O–H across its C=O bond", "lengths_at_its_top_Å": {"O–H, parting": 1.76, "H–O, forming": 1.0, "C–O, forming": 2.19}, "bader_charge_of_the_gas's_atoms_at_its_end_e": 0.02, "barrier_eV": {"r²SCAN+rVV10": 1.57, "rev-vdW-DF2": 1.45, "optB88-vdW": 1.47, "HSE06-D3(BJ)": 1.65, "ωB97M-V": 1.74, "spread": "0.29 eV (18%)"}, "top_eV": {"r²SCAN+rVV10": 0.72, "rev-vdW-DF2": 0.67, "optB88-vdW": 0.46, "HSE06-D3(BJ)": 0.74, "ωB97M-V": 0.85, "spread": "0.39 eV (54%)"}, "reaction_energy_eV": {"r²SCAN+rVV10": -0.59, "rev-vdW-DF2": -0.49, "optB88-vdW": -0.65, "HSE06-D3(BJ)": -0.72, "ωB97M-V": -0.67, "spread": "0.23 eV (39%)"}, "vibrations": "calculated", "log10_prefactor_per_second_at_250_C": 12.2, "notes_on_the_results": {"doubts": ["By r²SCAN+rVV10 at 250 °C its product mostly falls back, so its rate rests on the assumed further step, and would be higher if that is quicker."]}}, "log10_rate_of_the_fastest_reaction_per_site_per_second": {"r²SCAN+rVV10": [-10.0, -9.0, -9.6], "rev-vdW-DF2": [-9.6, -9.9, -10.4], "optB88-vdW": [-7.4, -8.4, -9.2], "HSE06-D3(BJ)": [-10.2, -8.4, -8.6], "ωB97M-V": [-11.5, -9.4, -9.0], "spread": [4.1, 1.5, 1.8]}, "other_reactions": [{"equation": "benzaldehyde → C₇H₆O(CH₃)*, with what it took from the face in brackets", "r²SCAN+rVV10": {"top_eV": 2.06, "reaction_energy_eV": -1.71}}], "notes_on_the_results": {"doubts": ["The search for poses also met a reacted state (benzaldehyde → C₇H₆O(CH₃)*, with what it took from the face in brackets) at about -1.9 eV in r²SCAN+rVV10, below the bound molecule and every product on the surface that is given. No path to it is given, so the molecule may be held more firmly than these values and rates suggest."]}}}, "inhibitor_layers": {"Ru(0001)": {"form": "a layer of C₇H₅O from benzaldehyde, held by C–Ru and O–Ru bonds (benzaldehyde → C₇H₅O* + ½ H₂)", "molecules_in_the_cell": 4, "molecules_per_nm2": 2.5, "height_Å": 3.6, "bonds_to_the_face": {"O–Ru": {"for_each_molecule": 1.2, "mean_Å": 2.16}, "C–Ru": {"for_each_molecule": 7.2, "mean_Å": 2.27}}, "share_of_the_face_hidden_from_above": 0.9, "widest_opening_from_above_Å": 1.6, "widest_opening_with_one_missing_Å": 3.3, "energy_of_adding_the_first_eV": {"r²SCAN+rVV10": -3.29, "rev-vdW-DF2": -2.87, "optB88-vdW": -2.58, "spread": "0.71 eV (22%)"}, "loss_by_H₂": {"equation": "C₇H₅O* + H₂ → benzaldehyde + H*", "doubts": ["Some of these results are doubtful; see the notes after them."], "note": "Its top isn't given, as no sound one was located.", "reaction_energy_with_the_by_product_in_the_gas_eV": {"r²SCAN+rVV10": 2.53, "rev-vdW-DF2": 2.18, "optB88-vdW": 1.95, "spread": "0.58 eV (23%)"}, "vibrations": "calculated", "log10_rate_per_molecule_per_second": {"r²SCAN+rVV10": [-20.8, -14.9, -10.9], "rev-vdW-DF2": [-16.7, -11.5, -8.1], "optB88-vdW": [-13.9, -9.3, -6.2], "spread": [6.9, 5.6, 4.7]}, "notes_on_the_results": {"doubts": ["This is of H₂'s binding. The face has rearranged under the bound molecule, in that 1 of its Ru–O bonds parted. The binding includes that, and no barrier to it was searched for.", "The layer is crowded, in that its weakest molecule gains 1.9 eV less than a lone one in r²SCAN+rVV10. Any one molecule's loss can relieve that, so a fast loss may only thin the layer."]}}}, "SiOCH": {"no_layer": "No layer was built, since by r²SCAN+rVV10 the whole molecule leaves within a second even at 100 °C, and no reaction that was found would leave a lasting product within an hour at 1 kPa and up to 400 °C."}}, "precursor_on_a_full_layer": {"Ru(0001)": {"cell": "1.57 nm², with 152 atoms in the slab and its layer, 2×2 k-points and a cutoff of 540 eV", "not_searched": ["The clean face's reaction Ru(EtCp)₂ → Ru(EtCp)* + EtCp* wasn't searched here.", "The products of an attack at the O that anchors the inhibitor, with a ligand going to the face's Ru didn't keep their bonds as DFT relaxed them."], "whole_molecule": {"held_by": "no bond or hydrogen bond, going by distances", "shortest_distances_Å": {"its H to an inhibitor's O": 2.29}, "height_of_its_Ru_above_the_undisturbed_layer's_highest_heavy_atom_Å": 0.7, "bader_charge_of_the_bound_molecule_e": 0.01, "binding_energy_eV": {"r²SCAN+rVV10": -1.03, "rev-vdW-DF2": -0.89, "optB88-vdW": -1.2, "spread": "0.31 eV (30%)"}, "vibrations": "estimated", "desorption": {"log10_prefactor_per_second_at_250_C": 18.2, "log10_rate_constant_per_second": {"r²SCAN+rVV10": [7.3, 9.4, 10.8], "rev-vdW-DF2": [8.9, 10.7, 11.9], "optB88-vdW": [5.2, 7.7, 9.4], "spread": [3.7, 3.0, 2.5]}}}, "fastest_reaction_by_r²SCAN+rVV10_at_250_C": {"equation": "Ru(EtCp)₂ → C₁₄H₁₇Ru* + H*, by C–H scission", "doubts": ["Some of these results are doubtful; see the notes after them."], "sort": "scission of one of its C–H bonds", "lengths_at_its_top_Å": {"C–H, parting": 1.69}, "barrier_eV": {"r²SCAN+rVV10": 2.23, "rev-vdW-DF2": 2.2, "optB88-vdW": 2.28, "spread": "0.08 eV (4%)"}, "top_eV": {"r²SCAN+rVV10": 1.2, "rev-vdW-DF2": 1.3, "optB88-vdW": 1.07, "spread": "0.23 eV (19%)"}, "reaction_energy_eV": {"r²SCAN+rVV10": 0.91, "rev-vdW-DF2": 1.05, "optB88-vdW": 0.81, "spread": "0.24 eV (26%)"}, "vibrations": "estimated", "log10_prefactor_per_second_at_250_C": 12.6, "notes_on_the_results": {"doubts": ["By r²SCAN+rVV10 at 250 °C its H could return within a second, so its rate holds only if that H is carried off.", "The search moved inhibitors by up to 1.8 Å across the face, and the energies include that. No barrier to those moves was calculated, so the layer may block more than this shows."]}}, "log10_rate_of_the_fastest_reaction_per_site_per_second": {"r²SCAN+rVV10": [-14.7, -12.2, -10.5], "rev-vdW-DF2": [-15.9, -13.2, -11.4], "optB88-vdW": [-13.2, -11.0, -9.5], "spread": [2.7, 2.2, 1.9]}}}, "precursor_on_a_layer_with_one_molecule_missing": {"Ru(0001)": {"cell": "1.57 nm², with 139 atoms in the slab and its layer, 2×2 k-points and a cutoff of 540 eV", "not_searched": ["The clean face's reaction Ru(EtCp)₂ → Ru(EtCp)* + EtCp* wasn't searched here."], "whole_molecule": {"held_by": "no bond or hydrogen bond, going by distances", "shortest_distances_Å": {"its H to the face's Ru": 2.86}, "height_of_its_Ru_above_the_undisturbed_layer's_highest_heavy_atom_Å": 2.9, "bader_charge_of_the_bound_molecule_e": -0.02, "binding_energy_eV": {"r²SCAN+rVV10": -1.23, "rev-vdW-DF2": -1.04, "optB88-vdW": -1.34, "spread": "0.30 eV (24%)"}, "vibrations": "estimated", "desorption": {"log10_prefactor_per_second_at_250_C": 18.2, "log10_rate_constant_per_second": {"r²SCAN+rVV10": [4.9, 7.5, 9.2], "rev-vdW-DF2": [7.2, 9.3, 10.7], "optB88-vdW": [3.6, 6.4, 8.3], "spread": [3.6, 2.9, 2.4]}}}, "fastest_reaction_by_r²SCAN+rVV10_at_250_C": {"equation": "Ru(EtCp)₂ → C₁₄H₁₇Ru* + H*, by C–H scission", "doubts": ["Some of these results are doubtful; see the notes after them."], "sort": "scission of one of its C–H bonds", "lengths_at_its_top_Å": {"C–H, parting": 1.5}, "barrier_eV": {"r²SCAN+rVV10": 0.65, "rev-vdW-DF2": 0.8, "optB88-vdW": 1.0, "spread": "0.35 eV (54%)"}, "top_eV": {"r²SCAN+rVV10": -0.58, "rev-vdW-DF2": -0.24, "optB88-vdW": -0.34, "spread": "0.34 eV (59%)"}, "reaction_energy_eV": {"r²SCAN+rVV10": -1.14, "rev-vdW-DF2": -0.77, "optB88-vdW": -0.86, "spread": "0.37 eV (32%)"}, "vibrations": "estimated", "log10_prefactor_per_second_at_250_C": 12.6, "notes_on_the_results": {"doubts": ["By r²SCAN+rVV10 at 250 °C its H could return within a second, so its rate holds only if that H is carried off."]}}, "log10_rate_of_the_fastest_reaction_per_site_per_second": {"r²SCAN+rVV10": [4.2, 4.1, 3.7], "rev-vdW-DF2": [2.5, 1.7, 1.2], "optB88-vdW": [3.0, 2.6, 2.0], "spread": [1.7, 2.4, 2.5]}, "other_reactions": [{"equation": "[C₇H₅O]* + Ru(EtCp)₂ → EtCp* + [C₇H₅O]Ru(EtCp)*, where the inhibitor's group is in square brackets", "r²SCAN+rVV10": {"top_eV": 1.61, "reaction_energy_eV": 0.58}, "notes_on_the_results": {"doubts": ["At 250 °C its product mostly falls back."]}}]}}, "comparison": {"about": "These are calculated steps on ideal slabs, and no forecast of whether or where a film grows, even where the methods agree. A rule that we built on such steps called 22 of 50 published cases of selective deposition rightly (44%), where always saying “no selectivity” gets 25. What follows comes from the same states as the rates above. The precursor's uptake is how often an empty site gains it for at least a second. Where the bound molecule stays that long, every collision is assumed to count, less any that a calculated saddle before that state turns back. Otherwise it's the collisions times the chance of its likeliest reaction that leaves its central atom there. It has a range where a product can fall back or carry that atom off, or where the whole molecule, if it ignored its neighbours, would fill most sites but leaves within a second, as the further step that uses that state up takes a second or no time. Where r²SCAN+rVV10 has a by-product leave within that second, its calculated exit is the further step, and gives no range. By our own criterion the inhibitor stays where a lone molecule takes the layer's form within 100 s at 100 Pa, and then can't return to the gas within a second. A form that loses an H to a metal, or an acidic one to a bare metallic nitride's N or a metal's adsorbed O (whose hop to the metal is assumed), stays instead unless it's over 0.2 eV uphill in free energy, with that H adsorbed or gone as H₂ at 0.1 Pa, and always where we lack the H's energy. The layer is then taken to be complete, unless heat removes one of its molecules, or takes one over the top of a scission on a metal (other than a β hydrogen's), within a second, which may only thin it, and the precursor then has no rate. Nor has it where a form that wouldn't last crosses such a top, or loses one of two fragments other than H, sooner than it returns to the gas. Otherwise, where no form stays the surface is taken to be clean, though a few molecules may still break there, and where only another form does, whose layer wasn't calculated, the precursor has no rate. A layer is full by our own cut-off on what a further molecule gains, and a missing molecule's site is as it was before the inhibitor came. Further bonds, cross-links and reactions of a molecule's leftover ligands are left out, and only a few sorts of loss were searched. A form that has given off a by-product is assumed not to return, though on a hydroxylated oxide it might, by taking a neighbouring OH's proton.", "the_inhibitor's_fate": {"Ru(0001)": {"note": "These leave out its decomposition, which has no calculated rate.", "r²SCAN+rVV10": ["stays unless it decomposes", "stays unless it decomposes", "stays unless it decomposes"], "rev-vdW-DF2": ["stays unless it decomposes", "stays unless it decomposes", "stays unless it decomposes"], "optB88-vdW": ["stays unless it decomposes", "stays unless it decomposes", "stays unless it decomposes"]}, "SiOCH": {"r²SCAN+rVV10": ["reacts too slowly to stay", "reacts too slowly to stay", "reacts too slowly to stay"], "rev-vdW-DF2": ["reacts too slowly to stay", "reacts too slowly to stay", "reacts too slowly to stay"], "optB88-vdW": ["reacts too slowly to stay", "reacts too slowly to stay", "reacts too slowly to stay"], "HSE06-D3(BJ)": ["reacts too slowly to stay", "reacts too slowly to stay", "reacts too slowly to stay"], "ωB97M-V": ["reacts too slowly to stay", "reacts too slowly to stay", "reacts too slowly to stay"]}}, "log10_of_the_precursor's_uptake_on_Ru(0001)_over_that_on_SiOCH": {"without the inhibitor": {"r²SCAN+rVV10": ["18.8 to 22.8", 18.6, 15.6], "rev-vdW-DF2": ["19.1 to 22.0", 17.8, 15.0], "optB88-vdW": ["14.4 to 18.1", 14.7, 12.4], "spread": [4.7, 3.9, 3.2]}}, "at_250_C": {"the inhibitor": "By r²SCAN+rVV10, on Ru(0001) the inhibitor stays unless it decomposes, and on SiOCH it reacts too slowly to stay. On Ru(0001) no rate is given for the layer's loss by heat. On SiOCH the inhibitor might stay by a reaction that was only partly calculated. The film's own surface is like Ru(0001), so in this model further doses of the inhibitor would fare on the film as they do there.", "without the inhibitor": "By r²SCAN+rVV10, on Ru(0001) the precursor binds by 3.2 eV and stays, and is assumed to be taken up at every collision, which is an upper limit, as any barrier on its way in is left out. On Ru(0001) its bound state already has a bond far longer than in the gas, and so is partly reacted. On SiOCH the precursor is taken up by reacting (O–H* + Ru(EtCp)₂ → O–Ru(EtCp)* + EtCpH), at under 10^-10 s⁻¹. On SiOCH part of that reaction's way has no calculated top, so the rate may be too high. Its calculated uptake is at least tenfold faster on Ru(0001) by all 3 methods."}}, "run_times": {"about": "Measured hours of all the calculations that this pair draws on, most of which other records share. A card is a GPU.", "programs": ["dft", "dft", "PET-MAD-S 1.6.0", "simple-dftd3 1.7"], "r²SCAN+rVV10": {"core_hours": 2189.2, "card_hours": 0.36}, "rev-vdW-DF2": {"core_hours": 242.09}, "optB88-vdW": {"core_hours": 195.32}, "HSE06-D3(BJ)": {"core_hours": 0.17, "card_hours": 0.06}, "ωB97M-V": {"core_hours": 0.58, "card_hours": 0.14}, "searches, and other runs": {"core_hours": 504.97, "card_hours": 0.23}}}